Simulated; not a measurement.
{"formula": "LaNi2Ge2", "space_group": "I4/mmm", "property": "Bader charges", "method": {"name": "r²SCAN, with Bader's analysis of the density", "program": "our DFT code", "known_error": "In our tests on over 100 crystals, our DFT code's and VASP's mean charges of an element differed by 0.01 e in the median, and by about 0.3 e at most, in perchlorates, where our DFT code's match a calculation with all the electrons."}, "notes": ["A Bader charge is not an oxidation state: in a salt it's usually smaller, and in an alloy it also counts how the atoms share the space.", "Our own script averages the atoms' charges, and gives any maximum of the density on a bond between two like atoms of a non-metal or metalloid to those atoms.", "Electrons between the atoms, as in an electride, count as an atom's unless the density has a maximum there."], "structure": {"cell": {"a": 4.185, "c": 9.889}, "sites": [["La", "2a", 0, 0, 0], ["Ni", "4d", 0, 0.5, 0.25], ["Ge", "4e", 0, 0, 0.3635]], "relaxed_in": "r²SCAN", "starting_structure": "a calculated one from the Materials Project"}, "values": {"mean_charges_e": {"La": 1.55, "Ni": -0.32, "Ge": -0.46}, "mean_basin_volumes_Å3": {"La": 20.9, "Ni": 14.2, "Ge": 18.7}}, "ground_state": {"method": "r²SCAN", "program": "our DFT code", "energy_above_hull_meV_per_atom": 0, "magnetic_order": "none"}, "run_times": {"this_property": ["Our DFT code, r²SCAN single point with Bader charges (5 atoms, 1,125 k-points): 9 s on 4 vCPUs (AMD EPYC)."]}}